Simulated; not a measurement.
{"material": "Ru(0001) on V-ended SrVO₃(001) (cubic perovskite structure)", "family": "metal films on metallic oxides", "design": {"metal": "Ru(0001)", "substrate": "SrVO3(001):V"}, "interface": "Ru(0001) on V-ended SrVO₃(001) (cubic perovskite structure)", "metal_structure": "hcp", "model": "A clean film on a clean face, at 0 K. It is strained to a common cell with at least six of its atoms to a layer, and never to a smaller one or a multiple of that, even where the two lattices match, so it usually meets the face at many different sites. The work of adhesion is the work to part them, or twice the metal's surface energy if that is less. The contact angle follows from it by the Young–Dupré equation.", "method": "r²SCAN+rVV10 with PAW at 450 eV, in the DFT code. The learned potential PET-MAD searched for the face's reconstruction and the film's placing, and DFT relaxed the lowest that it found, with the ceramic's lower half held and the film's outer layers rigid. There is no dipole correction. Each material's crystal and surface energy, and an insulator's band edges, were calculated once beforehand, and aren't among this design's timed runs.", "check_against_measurements": {"summary": "No measurement of wetting was found for these crystals, so the values are unchecked. On insulating oxides and halides, the same method's changes were 0.73 J/m² off, against 0.84 for predicting none.", "properties": {}}, "warnings": ["This face's ending names its highest atoms, or an ionic crystal's highest cation, which needn't make up its whole outer plane."], "caution": "Some of these results are doubtful; see the notes after them.", "work_of_adhesion_J_per_m2": 2.16, "work_to_part_J_per_m2": 2.16, "work_to_part_before_sides_relax_J_per_m2": 2.82, "work_to_part_by_PET_MAD_J_per_m2": 1.35, "contact_angle_degrees": 109, "metal_surface_energy_J_per_m2": 3.24, "ceramic_surface_energy_mean_of_both_faces_J_per_m2": 1.51, "first_layer_above_highest_ceramic_atom_angstrom": 1.97, "first_layer_to_nearest_ceramic_atom": {"Ru–Sr": {"least_angstrom": 4.15, "mean_angstrom": 4.35}, "Ru–O": {"least_angstrom": 2.1, "mean_angstrom": 2.26}, "Ru–V": {"least_angstrom": 2.33, "mean_angstrom": 2.63}}, "in_the_top_angstrom_of_a_cell_of_the_bare_face": "2 O and 1 V", "area_angstrom2": 72.9, "film_principal_strains": [0.0015, -0.0363], "angle_as_laid_between_film_shortest_in_plane_bond_and_face_shortest_repeat_degrees": 14.0, "k_mesh": [5, 2, 1], "crystals": ["SrVO₃ is indexed in Pm-3m, with a = 3.818 Å, as DFT relaxed it. It started from the Crystallography Open Database's entry 1512117, which PET-MAD relaxed first."], "structure_relaxed_by_PET_MAD": {"cell_angstrom": [[3.818, 3.818, 0.0], [-11.453, 7.636, 0.0], [0.0, 0.0, 29.218]], "elements": ["Sr", "Sr", "Sr", "Sr", "Sr", "O", "O", "O", "O", "O", "V", "V", "V", "V", "V", "O", "O", "O", "O", "O", "O", "O", "O", "O", "O", "Sr", "Sr", "Sr", "Sr", "Sr", "O", "O", "O", "O", "O", "V", "V", "V", "V", "V", "O", "O", "O", "O", "O", "O", "O", "O", "O", "O", "Sr", "Sr", "Sr", "Sr", "Sr", "O", "O", "O", "O", "O", "V", "V", "V", "V", "V", "O", "O", "O", "O", "O", "O", "O", "O", "O", "O", "Ru", "Ru", "Ru", "Ru", "Ru", "Ru", "Ru", "Ru", "Ru", "Ru", "Ru", "Ru", "Ru", "Ru", "Ru", "Ru", "Ru", "Ru", "Ru", "Ru", "Ru", "Ru", "Ru", "Ru", "Ru", "Ru", "Ru", "Ru", "Ru", "Ru", "Ru", "Ru", "Ru", "Ru", "Ru", "Ru", "Ru", "Ru", "Ru", "Ru", "Ru", "Ru", "Ru", "Ru", "Ru", "Ru", "Ru", "Ru"], "positions_angstrom": [[-7.636, 7.636, 5.658], [-3.818, 3.818, 5.658], [-3.818, 7.636, 5.658], [0.0, 0.0, 5.658], [0.0, 3.818, 5.658], [-5.726, 9.545, 5.5], [-1.909, 5.727, 5.5], [-5.726, 5.727, 5.5], [1.909, 1.909, 5.5], [-1.909, 1.909, 5.5], [-5.726, 9.545, 7.398], [-1.908, 5.727, 7.398], [-5.726, 5.727, 7.398], [-9.544, 9.545, 7.398], [-1.908, 1.909, 7.398], [-7.636, 9.545, 7.411], [-3.818, 5.727, 7.411], [-7.636, 5.727, 7.411], [0.0, 1.909, 7.411], [0.0, 5.727, 7.411], [-5.726, 7.636, 7.411], [-1.908, 3.818, 7.411], [-5.726, 3.818, 7.411], [-9.544, 7.636, 7.411], [1.909, 3.818, 7.411], [-7.636, 7.636, 9.326], [-3.818, 3.818, 9.326], [-3.818, 7.636, 9.326], [0.0, 0.0, 9.326], [0.0, 3.818, 9.326], [-5.727, 9.545, 9.326], [-1.909, 5.727, 9.326], [-5.727, 5.727, 9.326], [1.909, 1.909, 9.326], [-1.909, 1.909, 9.326], [-5.737, 9.535, 11.275], [-1.911, 5.745, 11.224], [-5.738, 5.731, 11.246], [1.909, 1.896, 11.248], [-1.89, 1.909, 11.221], [-7.643, 9.534, 11.269], [-3.816, 5.725, 11.24], [-7.642, 5.728, 11.285], [0.008, 1.9, 11.229], [0.01, 5.749, 11.235], [-5.734, 7.63, 11.268], [-1.886, 3.827, 11.235], [-5.736, 3.825, 11.231], [-9.547, 7.628, 11.283], [1.91, 3.817, 11.242], [-7.67, 7.607, 13.249], [-3.804, 3.829, 13.078], [-3.855, 7.627, 13.182], [-11.466, 7.586, 13.183], [0.024, 3.838, 13.075], [-5.771, 9.509, 13.246], [-1.89, 5.762, 13.171], [-5.684, 5.705, 13.22], [1.879, 1.941, 13.223], [-1.87, 1.926, 13.166], [-5.798, 9.454, 15.236], [-1.83, 5.672, 15.061], [-5.71, 5.63, 15.141], [-9.654, 9.542, 15.157], [-1.921, 1.989, 15.048], [-7.757, 9.477, 15.236], [-3.628, 6.073, 15.217], [-7.599, 5.468, 15.178], [0.015, 2.422, 15.146], [0.04, 5.504, 15.089], [-5.82, 7.53, 15.23], [-2.154, 3.857, 15.085], [-5.217, 3.852, 15.158], [-9.813, 7.675, 15.193], [2.215, 4.003, 15.217], [-6.574, 11.777, 17.27], [-4.604, 13.676, 17.289], [-7.335, 14.28, 17.224], [-9.222, 12.285, 17.24], [-9.843, 15.006, 17.212], [-7.883, 16.904, 17.204], [-12.462, 15.563, 17.227], [-10.597, 17.55, 17.24], [-13.055, 18.246, 17.309], [-14.925, 16.339, 17.255], [-15.57, 18.804, 17.494], [-13.628, 20.714, 17.507], [-6.213, 13.294, 19.368], [-8.106, 11.373, 19.413], [-6.874, 15.797, 19.351], [-8.777, 13.89, 19.349], [-9.393, 16.46, 19.361], [-11.298, 14.546, 19.342], [-11.962, 17.064, 19.392], [-13.855, 15.166, 19.352], [-12.531, 19.627, 19.511], [-14.462, 17.706, 19.439], [-15.135, 20.27, 19.519], [-17.041, 18.39, 19.495], [-6.65, 11.796, 21.59], [-4.741, 13.705, 21.59], [-7.286, 14.342, 21.59], [-9.195, 12.433, 21.59], [-9.831, 14.978, 21.59], [-7.922, 16.887, 21.59], [-12.376, 15.614, 21.59], [-10.467, 17.523, 21.59], [-13.012, 18.16, 21.59], [-14.922, 16.251, 21.59], [-15.558, 18.796, 21.59], [-13.649, 20.705, 21.59], [-6.225, 13.281, 23.718], [-8.134, 11.372, 23.718], [-6.862, 15.826, 23.718], [-8.771, 13.917, 23.718], [-9.407, 16.463, 23.718], [-11.316, 14.554, 23.718], [-11.952, 17.099, 23.718], [-13.861, 15.19, 23.718], [-12.588, 19.644, 23.718], [-14.497, 17.735, 23.718], [-15.134, 20.28, 23.718], [-17.042, 18.372, 23.718]]}, "structure_relaxed_by_DFT": {"cell_angstrom": [[3.818, 3.818, 0.0], [-11.453, 7.636, 0.0], [0.0, 0.0, 29.218]], "elements": ["Sr", "Sr", "Sr", "Sr", "Sr", "O", "O", "O", "O", "O", "V", "V", "V", "V", "V", "O", "O", "O", "O", "O", "O", "O", "O", "O", "O", "Sr", "Sr", "Sr", "Sr", "Sr", "O", "O", "O", "O", "O", "V", "V", "V", "V", "V", "O", "O", "O", "O", "O", "O", "O", "O", "O", "O", "Sr", "Sr", "Sr", "Sr", "Sr", "O", "O", "O", "O", "O", "V", "V", "V", "V", "V", "O", "O", "O", "O", "O", "O", "O", "O", "O", "O", "Ru", "Ru", "Ru", "Ru", "Ru", "Ru", "Ru", "Ru", "Ru", "Ru", "Ru", "Ru", "Ru", "Ru", "Ru", "Ru", "Ru", "Ru", "Ru", "Ru", "Ru", "Ru", "Ru", "Ru", "Ru", "Ru", "Ru", "Ru", "Ru", "Ru", "Ru", "Ru", "Ru", "Ru", "Ru", "Ru", "Ru", "Ru", "Ru", "Ru", "Ru", "Ru", "Ru", "Ru", "Ru", "Ru", "Ru", "Ru"], "positions_angstrom": [[-7.636, 7.636, 5.658], [-3.818, 3.818, 5.658], [-3.818, 7.636, 5.658], [0.0, 0.0, 5.658], [0.0, 3.818, 5.658], [-5.726, 9.545, 5.5], [-1.909, 5.727, 5.5], [-5.726, 5.727, 5.5], [1.909, 1.909, 5.5], [-1.909, 1.909, 5.5], [-5.726, 9.545, 7.398], [-1.908, 5.727, 7.398], [-5.726, 5.727, 7.398], [-9.544, 9.545, 7.398], [-1.908, 1.909, 7.398], [-7.636, 9.545, 7.411], [-3.818, 5.727, 7.411], [-7.636, 5.727, 7.411], [0.0, 1.909, 7.411], [0.0, 5.727, 7.411], [-5.726, 7.636, 7.411], [-1.908, 3.818, 7.411], [-5.726, 3.818, 7.411], [-9.544, 7.636, 7.411], [1.909, 3.818, 7.411], [-7.636, 7.636, 9.326], [-3.818, 3.818, 9.326], [-3.818, 7.636, 9.326], [0.0, 0.0, 9.326], [0.0, 3.818, 9.326], [-5.727, 9.545, 9.326], [-1.909, 5.727, 9.326], [-5.727, 5.727, 9.326], [1.909, 1.909, 9.326], [-1.909, 1.909, 9.326], [-5.73, 9.538, 11.25], [-1.908, 5.742, 11.209], [-5.733, 5.734, 11.226], [1.917, 1.902, 11.228], [-1.892, 1.914, 11.208], [-7.638, 9.541, 11.246], [-3.812, 5.728, 11.227], [-7.64, 5.732, 11.278], [0.011, 1.905, 11.234], [0.006, 5.749, 11.22], [-5.728, 7.633, 11.243], [-1.887, 3.825, 11.222], [-5.734, 3.83, 11.236], [-9.543, 7.631, 11.281], [1.913, 3.825, 11.227], [-7.637, 7.631, 13.229], [-3.791, 3.831, 13.074], [-3.83, 7.627, 13.169], [-11.466, 7.622, 13.159], [0.03, 3.856, 13.072], [-5.777, 9.487, 13.219], [-1.891, 5.74, 13.153], [-5.68, 5.744, 13.188], [1.915, 1.959, 13.187], [-1.9, 1.93, 13.152], [-5.756, 9.548, 15.166], [-1.833, 5.694, 15.052], [-5.677, 5.64, 15.09], [-9.632, 9.587, 15.094], [-1.878, 1.993, 15.056], [-7.725, 9.505, 15.206], [-3.694, 5.988, 15.154], [-7.61, 5.509, 15.137], [-0.014, 2.307, 15.072], [0.023, 5.481, 15.081], [-5.816, 7.547, 15.246], [-2.174, 3.848, 15.072], [-5.325, 3.815, 15.08], [-9.752, 7.678, 15.136], [2.132, 3.945, 15.146], [-6.639, 11.695, 17.211], [-4.646, 13.61, 17.212], [-7.377, 14.208, 17.171], [-9.294, 12.195, 17.163], [-9.912, 14.943, 17.157], [-7.932, 16.84, 17.149], [-12.526, 15.504, 17.166], [-10.652, 17.482, 17.174], [-13.118, 18.171, 17.238], [-14.981, 16.266, 17.182], [-15.629, 18.718, 17.378], [-13.692, 20.605, 17.443], [-6.274, 13.21, 19.32], [-8.174, 11.294, 19.333], [-6.927, 15.719, 19.276], [-8.833, 13.817, 19.304], [-9.456, 16.376, 19.314], [-11.354, 14.465, 19.265], [-12.016, 16.993, 19.342], [-13.912, 15.081, 19.285], [-12.602, 19.547, 19.438], [-14.526, 17.63, 19.345], [-15.194, 20.183, 19.44], [-17.106, 18.291, 19.39], [-6.709, 11.713, 21.488], [-4.8, 13.622, 21.488], [-7.345, 14.258, 21.488], [-9.254, 12.349, 21.488], [-9.89, 14.894, 21.488], [-7.981, 16.803, 21.488], [-12.436, 15.531, 21.488], [-10.527, 17.44, 21.488], [-13.072, 18.076, 21.488], [-14.981, 16.167, 21.488], [-15.617, 18.712, 21.488], [-13.708, 20.621, 21.488], [-6.285, 13.198, 23.616], [-8.194, 11.289, 23.616], [-6.921, 15.743, 23.616], [-8.83, 13.834, 23.616], [-9.466, 16.379, 23.616], [-11.375, 14.47, 23.616], [-12.011, 17.016, 23.616], [-13.92, 15.107, 23.616], [-12.648, 19.561, 23.616], [-14.557, 17.652, 23.616], [-15.193, 20.197, 23.616], [-17.102, 18.288, 23.616]]}, "notes_on_the_results": {"known_limit": "There is no Hubbard U, and no spin unless the metal is a magnet, so the oxide's metal ions at the cut face may be poorly described. "}, "run_times": ["search of a film's placings with PET-MAD (123 atoms): 118 s on 16 vCPUs (AMD EPYC).", "r²SCAN+rVV10 relaxation of a slab, 5 runs (48 to 123 atoms): 61 to 644 s each on 16 vCPUs (AMD EPYC, Intel Xeon)."]}